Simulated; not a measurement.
{"material": "amorphous As₂₇Ge₂₂Te₅₁", "family": "infrared chalcogenide glasses", "design": {"base": "Te", "second": "As", "second_percent": 27, "third": "Ge", "third_percent": 22, "fourth": null, "fourth_percent": 0}, "nominal_atomic_percent": {"As": 27.0, "Ge": 22.0, "Te": 51.0}, "method": "One cell of this glass, which learned potentials quenched from the melt and DFT then relaxed. One cell's values scatter about the glass's. The melts were cooled under a load, which was chosen to bring six trial glasses near their measured densities. So fast a quench leaves more disorder than a real glass has, and the composition may really crystallise or unmix. The cells were relaxed in r²SCAN+rVV10 at one k-point, without spin, first by VASP and then more tightly by our DFT code, which moved this cell's atoms by up to 0.57 Å. The density, the neighbours, the spectrum and HSE06's levels are our DFT code's, of the cells as it left them. The moduli, the formation energy and any dielectric constant are VASP's, of the cells as VASP had left them. A cell counts as relaxed if no force is over 0.15 eV/Å. A learned potential proposes how the ions follow a strain or a field, and directions in which it slides are pinned. That can leave one cell's modulus a fifth too high. The moduli are Voigt's averages, an upper bound. Neighbours are counted within 0.4 Å of the sum of their covalent radii but not across four-membered rings, and their means are over the atoms. The mean bond length averages each kind of bond's median. The formation energy is from the elements' crystals and molecules, whose runs had their own cutoff and k-meshes, with no correction. The electrons' responses are plain r²SCAN's. The spectrum is our DFT code's, of independent electrons on a 2×2×2 mesh, with the empty bands raised by HSE06's shift. Tauc's line is fitted where α is 100,000 to 400,000 per cm. The index is at 1550 nm, from that spectrum alone. The index leaves out the defects' absorption, below the Tauc gap or under 0.25 eV in r²SCAN. From that cut up to the foot of the range of Tauc's fit, or to 0.2 eV above the cut if that is higher, ε₂ is capped by a curve of Tauc's form, (1 − cut/E)², which is scaled to meet the spectrum there, so that ε₂ falls to zero with no step. That shape is a choice. The cut, and the share of ε₂ that the cap keeps, are the whole glass's. A nearly gapless cell's index can be a fifth from the others'. In plain r²SCAN this cell's gap is 0.55 eV at Γ, but 0.45 eV on the spectrum's mesh, so a gap at Γ overstates its band gap.", "check_against_measurements": {"summary": "Against measurements on chalcogenide films and glasses, this method's mean error, and its root-mean-square error in a change, were: density 3% low and 4% (32 cases, and 1 with no value); Young's modulus 14% low and 20% (32 cases); index 7% high and 11% (18 cases); dielectric constant κ 4% high and 24% (8 cases, and 2 with no value); Tauc gap 22% low and 29% (27 cases). Over amorphous materials of all sorts, they were 1% high and 2% for 50 bond lengths, and 1% high and 13% for 53 coordination numbers. Between like materials the Tauc gap did no better than predicting no change. There were too few cases to judge dielectric constant κ. No formation energy or thermal conductivity was compared. The check didn't have the cap on the spectrum, or our DFT code's relaxation, spectra and levels, so the errors with those are untested.", "properties": {"density": {"bar": "met", "least_change_taken_as_resolved": "10%"}, "Young's modulus": {"bar": "missed, with an error in a change of 20%, against a bar of 13% and 44% for predicting no change", "least_change_taken_as_resolved": "22%"}, "refractive index": {"bar": "missed, with an error in a change of 11%, against a bar of 3.5% and 22% for predicting no change", "least_change_taken_as_resolved": "13%"}, "mean bond length": {"bar": "missed, with an error in a change of 2.7% among films, against a bar of 2% and 22% for predicting no change", "least_change_taken_as_resolved": "4%"}, "mean coordination number": {"bar": "missed, with an error in a change of 13% (15% among films), against a bar of 10% and 69% for predicting no change", "least_change_taken_as_resolved": "17%"}}, "failed": {"Tauc gap, between like materials": "an error in a change of 29%, against a bar of 9% and 24% for predicting no change"}}, "atoms_in_the_cell": {"As": 26, "Ge": 22, "Te": 50}, "density_g_per_cm3": 5.358, "youngs_modulus_gpa": null, "mean_coordination": 2.694, "mean_bond_length_angstrom": 2.599, "formation_energy_ev_per_atom": 0.07, "refractive_index": 4.162, "tauc_gap_ev": 0.669, "bulk_modulus_gpa": null, "shear_modulus_gpa": null, "hse06_gap_between_levels_at_gamma_ev": 0.81, "failures": ["It gave no response to a field. As VASP had left it, its gap in r²SCAN is under 0.25 eV, which is too narrow for a finite field."], "structure_from_the_learned_potential": {"cubic_cell_side_angstrom": 14.545, "positions_angstrom": {"As": [[11.438, 0.295, 12.923], [9.353, 5.731, 11.235], [1.167, 9.017, 1.184], [9.904, 8.671, 12.572], [4.189, 6.711, 2.835], [10.69, 10.831, 13.518], [3.975, 6.686, 13.386], [5.061, 12.502, 5.383], [9.717, 2.118, 12.844], [0.387, 2.961, 6.926], [5.367, 11.107, 1.974], [4.427, 8.134, 0.792], [9.334, 12.664, 12.641], [12.437, 0.435, 10.666], [6.579, 7.278, 3.321], [6.858, 7.552, 0.903], [10.891, 5.102, 14.183], [12.612, 9.81, 3.707], [4.883, 13.768, 7.489], [7.971, 6.033, 9.171], [10.268, 1.6, 3.821], [0.796, 9.829, 13.404], [8.878, 3.192, 2.526], [9.724, 5.214, 3.743], [9.774, 9.294, 10.182], [6.996, 12.636, 13.383]], "Ge": [[10.381, 10.441, 7.029], [0.28, 5.018, 12.849], [0.986, 11.265, 5.983], [7.223, 9.969, 0.733], [14.441, 0.229, 1.14], [11.688, 3.899, 6.629], [4.08, 2.99, 7.948], [13.235, 1.637, 13.942], [8.813, 12.573, 3.793], [9.197, 11.69, 10.402], [9.732, 6.287, 7.5], [5.806, 9.567, 3.876], [3.048, 2.365, 2.291], [13.558, 11.631, 9.528], [0.831, 2.155, 4.616], [6.249, 3.101, 11.277], [14.53, 10.874, 2.439], [13.988, 9.348, 5.673], [2.273, 8.094, 12.31], [12.943, 6.378, 13.748], [6.532, 13.805, 11.226], [1.847, 7.973, 8.04]], "Te": [[11.502, 11.868, 4.961], [14.5, 13.712, 11.621], [10.143, 14.311, 1.878], [12.694, 1.569, 7.098], [0.279, 2.514, 12.068], [7.427, 4.906, 12.798], [0.664, 7.098, 5.672], [7.039, 10.77, 5.838], [8.951, 0.141, 5.575], [3.35, 1.343, 4.688], [2.563, 11.735, 13.212], [9.584, 8.167, 5.686], [6.581, 10.038, 12.784], [3.881, 9.115, 10.541], [10.139, 6.72, 1.596], [2.389, 11.457, 10.357], [9.097, 3.834, 6.644], [5.222, 3.658, 1.512], [4.106, 0.133, 11.268], [2.009, 1.445, 8.347], [8.328, 1.244, 10.729], [2.292, 5.058, 14.534], [3.463, 8.646, 4.517], [12.396, 8.012, 11.823], [5.094, 1.789, 13.303], [0.915, 6.455, 10.784], [1.112, 4.029, 2.822], [12.285, 4.889, 4.29], [12.179, 3.328, 1.088], [6.116, 13.452, 3.016], [0.025, 13.119, 7.52], [13.626, 0.502, 3.625], [3.577, 4.403, 5.816], [12.709, 9.372, 7.934], [7.356, 8.505, 9.556], [9.658, 10.622, 1.375], [6.639, 3.236, 3.873], [12.186, 5.8, 8.331], [10.934, 3.629, 10.891], [7.896, 0.654, 0.458], [3.015, 10.41, 7.34], [4.201, 6.717, 7.446], [1.827, 12.205, 3.724], [2.467, 0.347, 0.719], [6.166, 1.482, 7.476], [4.581, 4.846, 9.705], [6.893, 12.291, 9.129], [13.522, 7.545, 1.468], [13.501, 12.394, 0.587], [11.115, 13.024, 9.155]]}}, "structure_relaxed_by_dft": {"cubic_cell_side_angstrom": 14.544, "positions_angstrom": {"As": [[11.401, 0.32, 12.854], [9.29, 5.745, 11.108], [1.318, 9.22, 1.129], [9.81, 8.656, 12.621], [4.109, 6.741, 2.8], [10.653, 10.801, 13.559], [4.076, 6.886, 13.251], [4.735, 12.485, 5.699], [9.661, 2.094, 12.77], [0.392, 3.107, 6.829], [5.314, 10.987, 1.715], [4.459, 8.181, 0.786], [9.304, 12.614, 12.616], [12.444, 0.438, 10.619], [6.484, 7.292, 3.395], [6.843, 7.412, 0.964], [11.034, 5.195, 14.278], [12.602, 9.713, 3.677], [4.619, 13.697, 7.808], [7.841, 6.027, 9.086], [10.331, 1.565, 3.894], [0.759, 9.857, 13.322], [8.939, 3.174, 2.532], [9.694, 5.25, 3.728], [9.827, 9.246, 10.217], [6.931, 12.399, 13.25]], "Ge": [[10.321, 10.423, 6.995], [0.372, 5.129, 12.783], [0.946, 11.317, 5.951], [7.265, 9.808, 0.728], [14.395, 0.309, 1.107], [11.661, 3.907, 6.616], [4.081, 2.979, 8.081], [13.157, 1.731, 13.935], [8.791, 12.583, 3.825], [9.173, 11.648, 10.359], [9.672, 6.305, 7.494], [5.67, 9.627, 3.752], [3.18, 2.234, 2.288], [13.467, 11.617, 9.589], [0.964, 2.236, 4.556], [6.316, 2.956, 11.61], [14.436, 10.905, 2.372], [14.005, 9.323, 5.684], [2.283, 8.178, 12.167], [13.103, 6.471, 13.864], [6.376, 13.603, 11.145], [1.886, 8.131, 7.999]], "Te": [[11.501, 11.807, 4.91], [14.466, 13.678, 11.585], [10.31, 14.282, 1.955], [12.769, 1.605, 7.015], [0.196, 2.626, 12.053], [7.543, 4.889, 12.865], [0.664, 7.019, 5.85], [6.96, 10.913, 5.664], [8.884, 0.159, 5.555], [3.437, 1.296, 4.72], [2.549, 11.764, 13.142], [9.563, 8.141, 5.647], [6.755, 9.813, 12.73], [3.87, 9.357, 10.459], [10.231, 6.814, 1.644], [2.261, 11.655, 10.315], [9.062, 3.849, 6.587], [5.363, 3.56, 1.508], [3.996, 0.082, 11.289], [1.876, 1.602, 8.379], [8.137, 1.128, 10.742], [2.655, 4.888, 14.065], [3.329, 8.685, 4.395], [12.402, 8.081, 11.951], [5.017, 1.575, 13.419], [1.011, 6.472, 10.623], [1.36, 4.035, 2.712], [12.267, 5.078, 4.37], [12.242, 3.385, 1.202], [6.151, 13.454, 2.573], [0.066, 13.085, 7.624], [13.613, 0.689, 3.598], [3.678, 4.658, 6.09], [12.652, 9.39, 7.902], [7.414, 8.56, 9.407], [9.632, 10.658, 1.432], [6.731, 3.248, 3.915], [12.069, 5.675, 8.505], [10.766, 3.565, 10.791], [7.811, 0.36, 0.862], [3.209, 10.707, 7.14], [4.144, 6.787, 7.843], [1.667, 12.313, 3.684], [2.443, 0.193, 0.758], [6.037, 1.335, 7.554], [4.786, 4.461, 10.134], [6.856, 12.273, 8.969], [14.213, 7.234, 1.591], [13.411, 12.478, 0.545], [11.069, 13.06, 9.138]]}}, "structure_as_vasp_had_left_it": {"cubic_cell_side_angstrom": 14.519, "positions_angstrom": {"As": [[11.392, 0.328, 12.883], [9.287, 5.747, 11.181], [1.287, 9.211, 1.109], [9.713, 8.607, 12.636], [4.046, 6.628, 2.815], [10.626, 10.708, 13.633], [4.017, 6.885, 13.265], [5.122, 12.564, 5.299], [9.649, 2.12, 12.839], [0.389, 3.065, 6.855], [5.224, 10.943, 1.926], [4.396, 8.14, 0.854], [9.34, 12.597, 12.749], [12.415, 0.454, 10.639], [6.438, 7.143, 3.417], [6.799, 7.376, 0.989], [10.974, 5.149, 14.257], [12.548, 9.719, 3.65], [4.963, 13.748, 7.441], [7.866, 6.042, 9.144], [10.332, 1.592, 3.788], [0.702, 9.884, 13.295], [8.886, 3.199, 2.497], [9.619, 5.27, 3.736], [9.762, 9.23, 10.239], [6.958, 12.437, 13.368]], "Ge": [[10.332, 10.523, 6.992], [0.34, 5.082, 12.778], [0.946, 11.233, 5.951], [7.159, 9.797, 0.832], [14.404, 0.286, 1.11], [11.651, 3.947, 6.6], [4.074, 3.048, 7.956], [13.159, 1.714, 13.935], [8.858, 12.615, 3.766], [9.262, 11.658, 10.481], [9.666, 6.365, 7.51], [5.636, 9.456, 3.873], [3.125, 2.25, 2.241], [13.643, 11.581, 9.654], [0.899, 2.248, 4.549], [6.232, 3.032, 11.375], [14.408, 10.89, 2.368], [13.944, 9.277, 5.652], [2.167, 8.129, 12.192], [13.045, 6.428, 13.848], [6.463, 13.659, 11.237], [1.904, 8.095, 8.143]], "Te": [[11.531, 11.859, 4.88], [14.484, 13.675, 11.543], [10.142, 14.258, 1.851], [12.703, 1.61, 7.019], [0.194, 2.59, 12.02], [7.471, 4.842, 12.836], [0.593, 6.98, 5.867], [6.948, 10.694, 5.776], [8.953, 0.231, 5.545], [3.395, 1.346, 4.697], [2.552, 11.734, 13.077], [9.443, 8.231, 5.659], [6.725, 9.813, 12.791], [3.816, 9.217, 10.485], [10.182, 6.813, 1.613], [2.361, 11.574, 10.122], [9.051, 3.923, 6.554], [5.304, 3.596, 1.502], [4.042, 0.052, 11.258], [1.973, 1.517, 8.299], [8.239, 1.158, 10.757], [2.679, 4.782, 13.944], [3.268, 8.533, 4.511], [12.336, 8.063, 11.948], [5.075, 1.654, 13.35], [0.899, 6.433, 10.618], [1.288, 4.035, 2.679], [12.215, 5.157, 4.357], [12.201, 3.354, 1.221], [6.048, 13.416, 2.865], [0.11, 13.062, 7.603], [13.609, 0.605, 3.606], [3.58, 4.57, 5.865], [12.614, 9.387, 7.882], [7.348, 8.571, 9.425], [9.557, 10.592, 1.531], [6.682, 3.107, 3.884], [12.076, 5.72, 8.485], [10.729, 3.575, 10.72], [7.775, 0.568, 0.524], [3.093, 10.463, 7.212], [4.219, 6.755, 7.56], [1.728, 12.212, 3.693], [2.468, 0.197, 0.701], [6.156, 1.508, 7.488], [4.691, 4.781, 9.825], [6.994, 12.234, 9.112], [14.156, 7.223, 1.586], [13.373, 12.457, 0.538], [11.145, 12.971, 9.175]]}}, "notes_on_the_results": {"why_null": "Values of youngs_modulus_gpa, bulk_modulus_gpa and shear_modulus_gpa that aren't known to be sound are left out."}, "run_times": ["melt and quench on a learned NEP in LAMMPS, and an anneal on PET-MAD-S 1.6, 6 runs (96 to 102 atoms): 670 to 713 s each on 4 vCPUs (Intel Xeon).", "r²SCAN+rVV10 relaxation in our DFT code, 6 runs (96 to 102 atoms): 74 to 339 s each on 8 vCPUs (AMD EPYC, Intel Xeon).", "r²SCAN optical spectrum and HSE06 levels in our DFT code, 6 runs (96 to 102 atoms): 105 to 163 s each on 16 vCPUs (AMD EPYC)."]}